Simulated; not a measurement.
{"formula": "YPd2Ga3", "space_group": "Cmcm", "property": "optical response and colour of a metal", "method": {"name": "r²SCAN", "program": "dft", "known_error": "In our tests on 21 metals, its reflectance near 633 nm missed the measured one by 4 percentage points in the median, but by 19 to 28 in copper, TiN and AuAl₂, and in an earlier test by 38 in VN."}, "notes": ["The spectrum is that of independent particles, without local fields or spin–orbit coupling. The free electrons' damping isn't calculated, but taken as 0.1 eV. The transitions between bands are smeared by 0.1 eV, and their lifetimes, which would smooth peaks and dips, are left out.", "A reflectance is a flat surface's at normal incidence, and the colour is that of its mirror reflection in daylight. They and ε are means over polarisations. The film is free-standing and has that mean ε, and the sunlight is AM1.5G. The sphere is far smaller than the wavelength, and a value for a range is a mean over photon energy.", "The lowest plasmon is taken as the first energy at which ε₁ rises through zero with an ε₂ under 2, or under 5 if that zero is sharp. The strongest peak of energy loss can lie far higher. Over 8 eV ε₁ often grazes zero, so the plasmon can be many eV wide, and another zero could have counted. Its energy hasn't been tested against measurement."], "structure": {"cell": {"a": 9.379, "b": 8, "c": 5.671}, "sites": [["Y", "4c", 0, 0.156, 0.25], ["Pd", "8e", 0.2754, 0, 0], ["Ga", "4c", 0, 0.5271, 0.25], ["Ga", "8g", 0.1538, 0.7859, 0.25]], "relaxed_in": "r²SCAN", "starting_structure": "a calculated one from the Alexandria database"}, "values": {"unscreened_plasma_energy_of_free_electrons_eV": 4.11, "least_unscreened_plasma_energy_over_polarisations_eV": 3.57, "polarisation_of_plasmon_and_onset": "along a", "lowest_plasmon_eV": 13.99, "interband_onset_eV": null, "reflectance_percent": {"450 nm": 50, "550 nm": 50, "633 nm": 55, "650 nm": 55}, "permittivity_at_633_nm": {"ε1": -3.7, "ε2": 17}, "interband_ε2": {"0.5 eV": 57, "0.75 eV": 44, "1 eV": 32, "1.25 eV": 27, "1.5 eV": 22, "2 eV": 16, "3 eV": 13, "5 eV": 8.0}, "plasmonic_quality_−ε1/ε2_at_633_nm": 0.21, "colour_CIELAB": {"L*": 77, "a*": 1, "b*": 1, "C*": 1}, "sunlight_absorbed_by_an_opaque_piece_percent": 41, "daylight_through_a_10_nm_film_percent": 29, "width_of_hyperbolic_range_eV": 0.0, "absorption_of_a_small_sphere_in_water_um2_per_um3": {"400 to 700 nm": 17, "700 to 1350 nm": 5.8}, "mean_interband_ε2_from_800_to_2500_nm": 35}, "ground_state": {"method": "r²SCAN", "program": "dft", "energy_above_hull_meV_per_atom": 85, "magnetic_order": "none"}, "notes_on_the_results": {"notes": ["The free electrons' plasma energy is 4.11 eV (4.7 along a, 4.0 along b and 3.6 along c). The plasmon is given for light polarised along a, where the crystal conducts best. That polarisation's ε₁ first rises through zero at 4.58 eV, but with an ε₂ of 7.2 that is too damped to count as a plasmon. The lowest zero that is sharp, or has little loss, is the plasmon at 13.99 eV.", "For light polarised along a, the ε₂ of the transitions between bands is already over 1 at 0.3 eV, the lowest energy that is looked at, so no onset is given. A clear window, in which it stays under 1 just above the plasmon, is looked for only where the plasmon lies under 5 eV.", "At 633 nm, by axis, ε is −9.0 + 24i along a, −2.0 + 13i along b and −0.12 + 15i along c. Depending on the polarisation, it reflects 64% along a, 50% along b and 49% along c, a contrast of 15 points.", "The absorption of a small sphere of it in water has no strong, clear peak between 0.5 and 5 eV, but rises to 59 μm² per μm³ by 5 eV. The sphere's plasmon needs ε₁ near −3.5 and a small ε₂.", "From 1.98 eV to 3.02 eV, ε₁ is negative for one polarisation and positive for another, and that is the widest of several such stretches. But to count as hyperbolic it has to be larger in size than ε₂ in both, and no such range is 0.05 eV wide. Within that stretch it comes nearest at 2.20 eV, where ε is −9.0 + 17i along a, 2.7 + 12i along b and 4.9 + 14i along c.", "The remaining notes are on the crystal's structure and ground state.", "Another structure of this formula, one built by analogy with a form of CePd₂Ga₃, in space group P6/mmm, lies 78 meV per atom below the crystal."]}, "run_times": {"this_property": ["r²SCAN single point with independent-particle optics (12 atoms, 288 k-points, 144-point k-mesh for the optics, 181 bands, k·p interpolation between the k-points): 2.5 min on 4 vCPUs (Intel Xeon)."]}}